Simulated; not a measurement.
{"formula": "VPd2", "space_group": "Immm", "property": "phonon-limited electrical resistivity", "method": {"name": "An attempt at harmonic phonons and their coupling to the electrons by linear response in r²SCAN, without spin–orbit coupling, and then at the Boltzmann equation, whose result our own script scales to the converged plasma energy", "program": "dft", "known_error": "In our tests it gave 0.35 to 1.6 times the measured resistivities of 37 compounds, and typically 0.85 times."}, "notes": ["The remaining notes are on the crystal's structure and ground state.", "r²SCAN can give a metal moments that are too large, or that the real one lacks, and can choose the wrong order.", "r²SCAN's large moments on V made several metals' volumes over 5% too large in our tests."], "caution": "Some of these results are doubtful; see the notes after them.", "values": {"resistivity_300K_microohm_cm": null}, "structure": {"cell": {"a": 2.747, "b": 3.805, "c": 8.283}, "sites": [["V", "2a", 0, 0, 0], ["Pd", "4i", 0, 0, 0.3367]], "relaxed_in": "r²SCAN", "starting_structure": "a measured one from the Crystallography Open Database"}, "ground_state": {"method": "r²SCAN", "program": "dft", "energy_above_hull_meV_per_atom": 0, "magnetic_order": "antiferromagnetic"}, "notes_on_the_results": {"notes": ["No value is given. The ground state has moments, which a run in PBEsol didn't keep, and this calculation is of the crystal without them.", "The run's numbers follow all the same. They may be far off.", "The DFT code relaxed the crystal again in r²SCAN, where its volume is 2.2% smaller. Linear response gave its harmonic phonons and their coupling to the electrons, on a mesh that stands for a supercell 11 Å wide. The electrons' smearing of 0.4 eV, with which the phonons were calculated, can hide a weak charge-density wave. For the sums over the Fermi surface, the phonons and their coupling were interpolated onto a much denser mesh.", "By the Boltzmann equation, phonons give a perfect crystal 15.9 μΩ cm at 300 K, as the inverse of its mean conductivity. It is 11.2 along a, 14.6 along b and 32.6 along c.", "Carriers, in r²SCAN: a plasma energy of 5.51 eV, 0.80 states per eV per atom at the Fermi level, and a root mean square speed of 0.45 × 10⁶ m/s. The plasma energy is a root mean square over directions. It is 6.87 along a, 5.44 along b and 3.80 along c.", "Scattering: λ = 0.44, and λ_tr = 0.48 with each collision counted by how much it turns the current. Half of λ_tr comes from phonons under 19.4 meV. The lifetime, by Drude's formula, is 10.1 fs.", "In μΩ cm, the resistivity is 1207 λ_tr over the square of the plasma energy in eV, times 0.95 for how fully 300 K excites the phonons, and times 0.87 for the rest: the current favours the states that scatter least, and the bands change within kT of the Fermi level. With only the temperature and the phonons' excitation changed, as in Ziman's formula, it rises by 0.366% per K at 300 K, and falls to 2.3 μΩ cm at 77 K, where that formula errs high. Half of the resistivity at 77 K comes from phonons under 16.1 meV.", "The mean free path, weighted by the current, is 5.96 nm. A square wire 8 nm wide along a, the best of three directions at right angles, would have 16.7 μΩ cm, if its walls scatter every electron diffusely. Wires in other directions may differ: in our two tests on cubic metals, they gave up to 7% more in NiAl, and about twice as much in ReO₃.", "By Drude's formula, the resistivity is scaled from the plasma energy on the Fermi surface's mesh to the converged one. The mean free path isn't scaled, and its change with the mesh isn't given. With an eighth of the points on the mesh for the Fermi surface, the resistivity comes out within 1%, and the wire's differs by 2%. The full mesh's density of states is within 3% of the converged one. The phonons' own mesh wasn't refined. At q = (0, 0.5, 0.5) and q = (0.5, 0.5, 0) in the reciprocal axes of the cell that is given, where a distortion would double the primitive cell, the phonons are merely interpolated, so an instability there could be missed.", "The remaining notes are on the crystal's structure and ground state.", "Learned potentials relaxed some other structures of this formula and put them higher, and DFT didn't calculate them, so one may still be lower.", "In its magnetic order, a distortion strains the crystal by up to 0.3%, which is averaged out in the structure that is given."]}, "run_times": {"this_property": ["r²SCAN single point (3 atoms, 192 k-points): 5 s on 4 vCPUs (AMD EPYC).", "r²SCAN relaxation (3 atoms, 1,024 k-points, 6 steps): 14 s on 4 vCPUs (AMD EPYC).", "r²SCAN relaxation (3 atoms, 4,608 k-points, 4 steps): 12 s on 16 vCPUs (AMD EPYC).", "r²SCAN DFPT electron–phonon coupling with its ground state, Boltzmann resistivity and Eliashberg equations (3 atoms, 972 k-points, 36-point q-mesh, 18,432-point fine k- and q-mesh): 28 min on 60 vCPUs (Intel Xeon).", "Together these used 28 vCPU-hours."]}}